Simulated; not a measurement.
{"material": "amorphous SnO₂ on monolayer WS₂", "family": "amorphous insulators on monolayer channels", "design": {"channel": "WS2", "host": "Sn", "guest": null, "share": 0.3, "nitrogen": 0}, "what": "one periodic stack of amorphous SnO₂ and monolayer WS₂, with two interfaces", "formula": "Sn40W12H8O84S24", "method": "A stack is periodic, with one perfect trigonal prismatic sheet of 12 formula units between the two faces of a film of the insulator. The film was melted and quenched alone by the learned potential PET-MAD, with every mass set to 25 u, and four hydrogens on each face, which extra anions balance (two H₂O in an oxide). Restraints kept it within 21 Å, the anions apart, and each hydrogen on an anion near its face. That potential, with D3's dispersion, laid the sheet on the film and set the stack's height. Then r²SCAN+rVV10 relaxed its atoms for up to about eight steps at Γ, and r²SCAN at one other k-point lined up the sheet and the film's middle by the potentials at their atoms. The insulator's edges are medians over 6 cells of the glass alone, which PET-MAD quenched and r²SCAN relaxed. They are from PBE0 with 1/ε∞ of exact exchange, in one snapshot of PET-MAD's zero-point and 300 K vibrations. The sheet is cut from the 2H crystal, as r²SCAN+rVV10 relaxes that. Its edges are the free sheet's in HSE06, each moved as spin–orbit coupling moves r²SCAN's. The code is our DFT code, but for the crystal, the spin–orbit shifts and the glass's ε∞, which are VASP's.", "check_against_measurements": {"summary": "This method failed its check, against 20 barriers for holes by photoemission on MoS₂ and WS₂ of one or more layers. A change of insulator was 1.31 eV off (root mean square), where 0.5 was allowed and predicting no change gives 1.28. The values were 1.0 eV off, and the worst, one each of TiO₂ and ZnO, 2.5 eV. Three changes of channel on silica were 0.95 eV off, against 0.57. Six conduction edges by internal photoemission were from 0.4 eV too low to 1.4 eV too high. These figures are from before hydrogen was tethered to the anions in the melt. The channel's gap, which the barrier for electrons subtracts, is unchecked, as are the density, the permittivity and the bonds.", "properties": {}}, "caveats": ["The barriers rest on the dipoles of the film's faces, which the potential and the assumed amount of hydrogen set, and the standard errors leave that out. The potential feels no long-range field, and nothing keeps a film unpolarised. So a stack's barriers are for the film's middle, between faces whose own can differ by 2 eV. An insulator that is grown on a sheet may meet it quite differently, and its screening of the sheet's gap isn't included.", "A stack has a gap if r²SCAN gives it over 0.3 eV at its one k-point. The others are averaged in, and the mean is unsound if they are the majority.", "By our own rule, a cell is partly crystallised if its cations' strongest Bragg peak is over half a perfect crystal's. Glassy ones have 0.15 to 0.4 of it, and some lie between.", "The hybrid's gaps of these glasses can miss those of real films by about 2 eV either way. Silica's is 9.9 eV against a measured 8.9 (Afanas'ev and Stesmans, 2000).", "The quick quench leaves defects in some films, such as molecules of water, or silicon with under four anions."], "this_stack": {"electron_barrier_ev": -1.872, "hole_barrier_ev": 2.671, "r2scan_gap_at_one_k_point_ev": 0.675}, "mean_of_all_stacks": {"electron_barrier_ev": -2.174, "hole_barrier_ev": 2.972, "percent_with_a_gap": 56.25}, "partly_crystallised": false, "strongest_bragg_peak_of_the_cations": 0.373, "closest_pair_across_without_hydrogen": {"atoms": "S–Sn", "angstrom": 2.7}, "hydrogens_on_no_anion": 0, "oxygens_with_two_or_more_hydrogens": 0, "quench_ps": 15.3, "structure_from_learned_potential": {"lattice_angstrom": [[10.97, 0.0, 0.0], [-5.485, 9.5, 0.0], [0.0, 0.0, 26.567]], "sites_fractional": [["W", 0.1758, 0.6674, 0.057], ["S", 0.8426, 0.3337, 0.9981], ["S", 0.8429, 0.3346, 0.1158], ["W", 0.3428, 0.0008, 0.0572], ["S", 0.0102, 0.6685, 0.9979], ["S", 0.0091, 0.669, 0.1155], ["W", 0.1759, 0.1672, 0.0566], ["S", 0.8427, 0.8344, 0.9972], ["S", 0.8397, 0.8331, 0.1142], ["W", 0.3423, 0.5002, 0.0564], ["S", 0.0091, 0.167, 0.9977], ["S", 0.0083, 0.1653, 0.1154], ["W", 0.5082, 0.8339, 0.0567], ["S", 0.1753, 0.5006, 0.998], ["S", 0.1759, 0.5004, 0.1154], ["W", 0.5097, 0.3347, 0.0568], ["S", 0.1763, 0.0008, 0.9985], ["S", 0.1759, 0.0013, 0.1153], ["W", 0.6749, 0.6672, 0.0558], ["S", 0.3424, 0.333, 0.9977], ["S", 0.3426, 0.3341, 0.1153], ["W", 0.8413, 0.0002, 0.0562], ["S", 0.5082, 0.6676, 0.9974], ["S", 0.5093, 0.6672, 0.1152], ["W", 0.676, 0.1674, 0.0571], ["S", 0.3416, 0.8341, 0.9984], ["S", 0.342, 0.8342, 0.1161], ["W", 0.8429, 0.501, 0.0567], ["S", 0.51, 0.1679, 0.9988], ["S", 0.5091, 0.168, 0.116], ["W", 0.0086, 0.8345, 0.0565], ["S", 0.6764, 0.5006, 0.9976], ["S", 0.6765, 0.5026, 0.1153], ["W", 0.0089, 0.3335, 0.0569], ["S", 0.6745, 0.0007, 0.9977], ["S", 0.6757, 0.0002, 0.1155], ["O", 0.73, 0.9444, 0.5651], ["O", 0.6683, 0.034, 0.4396], ["O", 0.3255, 0.4363, 0.5913], ["O", 0.6324, 0.7716, 0.4564], ["O", 0.1839, 0.5886, 0.5738], ["O", 0.3423, 0.7857, 0.4824], ["Sn", 0.2373, 0.3962, 0.4054], ["Sn", 0.2177, 0.7808, 0.7295], ["Sn", 0.2932, 0.3153, 0.2924], ["Sn", 0.493, 0.5731, 0.7124], ["Sn", 0.0696, 0.963, 0.4494], ["O", 0.8589, 0.6502, 0.3107], ["O", 0.2597, 0.9637, 0.4523], ["Sn", 0.5944, 0.0365, 0.5811], ["O", 0.536, 0.9174, 0.2669], ["O", 0.2173, 0.9688, 0.6992], ["Sn", 0.4225, 0.6587, 0.4765], ["O", 0.3533, 0.174, 0.3213], ["O", 0.0942, 0.8094, 0.6051], ["O", 0.3888, 0.9055, 0.7712], ["O", 0.8496, 0.3839, 0.498], ["Sn", 0.4647, 0.2999, 0.3816], ["O", 0.3183, 0.615, 0.4096], ["Sn", 0.7123, 0.2238, 0.4563], ["Sn", 0.8383, 0.7457, 0.7553], ["Sn", 0.0526, 0.9025, 0.8428], ["O", 0.5477, 0.1627, 0.8404], ["Sn", 0.2086, 0.754, 0.4192], ["Sn", 0.9161, 0.0914, 0.7571], ["O", 0.0766, 0.6008, 0.3727], ["O", 0.3313, 0.8857, 0.3617], ["O", 0.4631, 0.2171, 0.7412], ["O", 0.2881, 0.6099, 0.2861], ["Sn", 0.3537, 0.6687, 0.625], ["O", 0.4222, 0.837, 0.5768], ["O", 0.0666, 0.0346, 0.3068], ["Sn", 0.8903, 0.6572, 0.6293], ["O", 0.996, 0.879, 0.2034], ["O", 0.1426, 0.3361, 0.3287], ["Sn", 0.0313, 0.0542, 0.2355], ["O", 0.414, 0.3767, 0.6793], ["O", 0.6997, 0.2722, 0.6994], ["O", 0.7985, 0.0612, 0.3402], ["O", 0.6531, 0.0057, 0.65], ["O", 0.6532, 0.4729, 0.6231], ["O", 0.9391, 0.2885, 0.7296], ["O", 0.6392, 0.428, 0.3433], ["O", 0.6635, 0.7847, 0.346], ["Sn", 0.9365, 0.2653, 0.3542], ["O", 0.3343, 0.0041, 0.9142], ["O", 0.8066, 0.411, 0.7911], ["O", 0.2972, 0.9824, 0.5536], ["O", 0.2943, 0.5243, 0.6813], ["O", 0.5693, 0.1248, 0.5182], ["O", 0.925, 0.5182, 0.6664], ["Sn", 0.8301, 0.2068, 0.665], ["O", 0.3136, 0.4443, 0.4798], ["O", 0.0039, 0.7086, 0.7431], ["Sn", 0.3842, 0.1257, 0.4974], ["O", 0.857, 0.7864, 0.6793], ["O", 0.5534, 0.7068, 0.6505], ["O", 0.2542, 0.0447, 0.8187], ["Sn", 0.1902, 0.9615, 0.3287], ["O", 0.4088, 0.4449, 0.3542], ["O", 0.4147, 0.297, 0.5371], ["O", 0.9187, 0.5609, 0.5668], ["Sn", 0.9702, 0.3993, 0.5665], ["O", 0.4609, 0.1326, 0.6271], ["O", 0.2995, 0.7887, 0.6638], ["Sn", 0.5503, 0.3042, 0.6714], ["O", 0.9117, 0.3941, 0.3042], ["O", 0.0746, 0.8535, 0.3877], ["Sn", 0.2029, 0.3198, 0.658], ["O", 0.9627, 0.158, 0.8279], ["Sn", 0.2132, 0.287, 0.5355], ["O", 0.1638, 0.7954, 0.8547], ["Sn", 0.7096, 0.9146, 0.2809], ["O", 0.0818, 0.6884, 0.4845], ["O", 0.2041, 0.2376, 0.2262], ["O", 0.5332, 0.2375, 0.4407], ["O", 0.0238, 0.9784, 0.7712], ["O", 0.2765, 0.2297, 0.4152], ["O", 0.6921, 0.7394, 0.2508], ["O", 0.7969, 0.7574, 0.591], ["O", 0.8954, 0.0589, 0.6791], ["O", 0.031, 0.3298, 0.6321], ["O", 0.934, 0.0151, 0.4258], ["O", 0.7932, 0.3103, 0.3878], ["Sn", 0.6425, 0.2243, 0.7766], ["O", 0.919, 0.8081, 0.4941], ["Sn", 0.7543, 0.8804, 0.64], ["Sn", 0.8678, 0.5852, 0.4934], ["O", 0.7766, 0.2401, 0.5951], ["O", 0.8548, 0.057, 0.2356], ["Sn", 0.7408, 0.9278, 0.4034], ["O", 0.5061, 0.8746, 0.8557], ["O", 0.6594, 0.5634, 0.7359], ["O", 0.867, 0.7395, 0.8289], ["O", 0.7504, 0.8762, 0.7617], ["O", 0.4557, 0.6735, 0.7646], ["O", 0.487, 0.4618, 0.2603], ["O", 0.035, 0.3132, 0.419], ["O", 0.0361, 0.2864, 0.5298], ["O", 0.0319, 0.0059, 0.8993], ["Sn", 0.9536, 0.4889, 0.7395], ["Sn", 0.7374, 0.7885, 0.5226], ["Sn", 0.5321, 0.487, 0.5691], ["O", 0.8049, 0.5671, 0.4241], ["O", 0.1523, 0.5925, 0.7606], ["Sn", 0.3488, 0.8099, 0.2949], ["Sn", 0.244, 0.0104, 0.6243], ["O", 0.2248, 0.8759, 0.2687], ["O", 0.5184, 0.6594, 0.5439], ["Sn", 0.868, 0.5204, 0.3614], ["Sn", 0.6609, 0.6074, 0.3084], ["Sn", 0.2145, 0.7734, 0.5452], ["O", 0.6976, 0.0733, 0.7656], ["Sn", 0.3876, 0.9659, 0.847], ["O", 0.1738, 0.1063, 0.5042], ["O", 0.1567, 0.224, 0.7268], ["Sn", 0.2451, 0.1138, 0.7509], ["O", 0.1839, 0.1571, 0.6133], ["Sn", 0.5656, 0.8694, 0.7863], ["O", 0.683, 0.5697, 0.5161], ["H", 0.2255, 0.5572, 0.3136], ["H", 0.4833, 0.5191, 0.2333], ["H", 0.9091, 0.8064, 0.2185], ["H", 0.9955, 0.453, 0.2848], ["H", 0.1258, 0.706, 0.8373], ["H", 0.9386, 0.23, 0.8338], ["H", 0.385, 0.1052, 0.9168], ["H", 0.0016, 0.0665, 0.8834]]}, "structure_after_r2scan": {"lattice_angstrom": [[10.97, 0.0, 0.0], [-5.485, 9.5, 0.0], [0.0, 0.0, 26.567]], "sites_fractional": [["W", 0.1763, 0.612, 0.0686], ["S", 0.8428, 0.2781, 0.0097], ["S", 0.8424, 0.279, 0.1281], ["W", 0.3427, 0.9448, 0.0685], ["S", 0.0094, 0.612, 0.0096], ["S", 0.0093, 0.6119, 0.1278], ["W", 0.178, 0.1112, 0.0687], ["S", 0.8423, 0.7783, 0.0092], ["S", 0.8399, 0.7742, 0.1271], ["W", 0.342, 0.4442, 0.0684], ["S", 0.009, 0.1115, 0.0107], ["S", 0.0103, 0.1123, 0.1264], ["W", 0.509, 0.7781, 0.0688], ["S", 0.1755, 0.4452, 0.0094], ["S", 0.1772, 0.4468, 0.1277], ["W", 0.5099, 0.2779, 0.0681], ["S", 0.1757, 0.9445, 0.0097], ["S", 0.1771, 0.9441, 0.1277], ["W", 0.6753, 0.6106, 0.068], ["S", 0.3426, 0.2774, 0.0091], ["S", 0.3451, 0.2788, 0.1272], ["W", 0.8407, 0.9424, 0.0691], ["S", 0.5084, 0.6115, 0.0094], ["S", 0.5087, 0.6103, 0.1276], ["W", 0.6765, 0.1113, 0.069], ["S", 0.343, 0.7786, 0.0095], ["S", 0.3425, 0.7785, 0.1278], ["W", 0.8426, 0.4448, 0.0686], ["S", 0.5103, 0.1109, 0.0095], ["S", 0.5093, 0.1116, 0.1277], ["W", 0.009, 0.7786, 0.0687], ["S", 0.6764, 0.4444, 0.0091], ["S", 0.6756, 0.4445, 0.1273], ["W", 0.0097, 0.2806, 0.069], ["S", 0.6759, 0.9444, 0.0098], ["S", 0.6748, 0.9438, 0.1282], ["O", 0.7317, 0.9568, 0.559], ["O", 0.6457, 0.0453, 0.4289], ["O", 0.3313, 0.4477, 0.588], ["O", 0.6205, 0.7751, 0.4515], ["O", 0.1882, 0.6028, 0.573], ["O", 0.3522, 0.8049, 0.482], ["Sn", 0.2245, 0.4044, 0.4041], ["Sn", 0.2199, 0.7971, 0.7321], ["Sn", 0.2808, 0.3323, 0.2913], ["Sn", 0.4955, 0.5856, 0.7086], ["Sn", 0.0603, 0.9758, 0.4483], ["O", 0.8548, 0.6693, 0.3047], ["O", 0.241, 0.9597, 0.4494], ["Sn", 0.5998, 0.0463, 0.5753], ["O", 0.5393, 0.9549, 0.2736], ["O", 0.2233, 0.9862, 0.6974], ["Sn", 0.4201, 0.6674, 0.4764], ["O", 0.3709, 0.2044, 0.3182], ["O", 0.0955, 0.8186, 0.6033], ["O", 0.4062, 0.9323, 0.7652], ["O", 0.8435, 0.3908, 0.4936], ["Sn", 0.4605, 0.3234, 0.3797], ["O", 0.3034, 0.6239, 0.4108], ["Sn", 0.7041, 0.2353, 0.4513], ["Sn", 0.841, 0.7551, 0.7504], ["Sn", 0.0605, 0.9258, 0.8362], ["O", 0.5596, 0.1803, 0.8364], ["Sn", 0.2153, 0.7583, 0.4189], ["Sn", 0.9225, 0.1033, 0.7512], ["O", 0.071, 0.6275, 0.3698], ["O", 0.3162, 0.9014, 0.3619], ["O", 0.4707, 0.2355, 0.7379], ["O", 0.2903, 0.6455, 0.2789], ["Sn", 0.3539, 0.6879, 0.6253], ["O", 0.4218, 0.8525, 0.5763], ["O", 0.1103, 0.1178, 0.2984], ["Sn", 0.8915, 0.6676, 0.6254], ["O", 0.9978, 0.914, 0.214], ["O", 0.1409, 0.3793, 0.3265], ["Sn", 0.0328, 0.104, 0.2276], ["O", 0.4159, 0.3883, 0.677], ["O", 0.6991, 0.2784, 0.6934], ["O", 0.8169, 0.0776, 0.3417], ["O", 0.655, 0.0161, 0.645], ["O", 0.6541, 0.486, 0.6188], ["O", 0.9428, 0.2988, 0.7241], ["O", 0.6367, 0.4611, 0.3444], ["O", 0.6601, 0.8038, 0.344], ["Sn", 0.9335, 0.289, 0.3496], ["O", 0.3131, 0.9685, 0.9087], ["O", 0.8109, 0.4251, 0.7839], ["O", 0.2916, 0.9919, 0.5498], ["O", 0.296, 0.5362, 0.6781], ["O", 0.5649, 0.132, 0.5135], ["O", 0.9223, 0.5191, 0.6587], ["Sn", 0.8321, 0.2162, 0.6599], ["O", 0.3174, 0.4531, 0.4759], ["O", 1.0, 0.7139, 0.7318], ["Sn", 0.3773, 0.1304, 0.493], ["O", 0.8543, 0.795, 0.674], ["O", 0.5543, 0.7215, 0.6479], ["O", 0.2661, 0.0764, 0.8171], ["Sn", 0.1955, 0.0053, 0.3275], ["O", 0.395, 0.4598, 0.3551], ["O", 0.4187, 0.3078, 0.5325], ["O", 0.9204, 0.5707, 0.5628], ["Sn", 0.9735, 0.413, 0.5637], ["O", 0.4599, 0.1452, 0.6233], ["O", 0.2978, 0.8029, 0.6649], ["Sn", 0.5526, 0.3168, 0.6668], ["O", 0.9006, 0.414, 0.3002], ["O", 0.0429, 0.9175, 0.3772], ["Sn", 0.2075, 0.3334, 0.6538], ["O", 0.9714, 0.1559, 0.8227], ["Sn", 0.2178, 0.2997, 0.5338], ["O", 0.1712, 0.8162, 0.8229], ["Sn", 0.7091, 0.9421, 0.2802], ["O", 0.0869, 0.6793, 0.4823], ["O", 0.2011, 0.2943, 0.2217], ["O", 0.523, 0.2466, 0.4365], ["O", 0.0326, 0.991, 0.7649], ["O", 0.2615, 0.2336, 0.4088], ["O", 0.6945, 0.7713, 0.2481], ["O", 0.7974, 0.7691, 0.585], ["O", 0.8972, 0.068, 0.6732], ["O", 0.0338, 0.3381, 0.6272], ["O", 0.8802, 0.9856, 0.4537], ["O", 0.7911, 0.332, 0.3845], ["Sn", 0.6485, 0.2372, 0.7711], ["O", 0.9385, 0.8129, 0.4963], ["Sn", 0.7546, 0.8894, 0.634], ["Sn", 0.8722, 0.5947, 0.4895], ["O", 0.7796, 0.2494, 0.5897], ["O", 0.853, 0.0973, 0.2388], ["Sn", 0.7326, 0.9412, 0.4027], ["O", 0.5119, 0.8892, 0.8501], ["O", 0.6608, 0.5745, 0.7321], ["O", 0.8768, 0.7574, 0.8238], ["O", 0.7566, 0.8885, 0.7563], ["O", 0.4605, 0.6889, 0.7604], ["O", 0.48, 0.4881, 0.2618], ["O", 0.0193, 0.3001, 0.4161], ["O", 0.0468, 0.3111, 0.5242], ["O", 0.055, 0.0036, 0.9019], ["Sn", 0.9584, 0.4997, 0.7322], ["Sn", 0.7522, 0.8099, 0.5136], ["Sn", 0.5379, 0.502, 0.5629], ["O", 0.8163, 0.5997, 0.4207], ["O", 0.1541, 0.6011, 0.7555], ["Sn", 0.344, 0.8403, 0.2936], ["Sn", 0.2455, 0.0198, 0.6221], ["O", 0.2288, 0.9171, 0.2681], ["O", 0.5239, 0.6739, 0.5408], ["Sn", 0.8629, 0.5428, 0.3571], ["Sn", 0.6598, 0.6341, 0.3042], ["Sn", 0.2139, 0.7836, 0.5426], ["O", 0.7087, 0.0892, 0.7623], ["Sn", 0.3988, 0.9863, 0.8419], ["O", 0.1745, 0.1216, 0.5], ["O", 0.1595, 0.2372, 0.7225], ["Sn", 0.2549, 0.1345, 0.7476], ["O", 0.1867, 0.1682, 0.6095], ["Sn", 0.5739, 0.8851, 0.7812], ["O", 0.6866, 0.5829, 0.5097], ["H", 0.2261, 0.5811, 0.3043], ["H", 0.4735, 0.5309, 0.2306], ["H", 0.9025, 0.8466, 0.2251], ["H", 0.9787, 0.4696, 0.2778], ["H", 0.127, 0.7178, 0.8325], ["H", 0.9357, 0.2155, 0.8341], ["H", 0.3204, 0.057, 0.9182], ["H", 0.004, 0.0536, 0.8966]]}, "definitions": "The barrier for holes is the channel's valence edge less the insulator's, and that for electrons is the insulator's conduction edge less the channel's. By our own rule, the glass's valence edge passes over one filled level for every 20 anions, which in oxides usually puts it 0.2 to 0.7 eV under the highest, and with nitrogen can put it further. Its conduction edge passes over up to as many empty levels that are spread over fewer than ten atoms.", "run_times": ["r²SCAN and HSE06 on the channel in our DFT code, 2 runs (3 to 12 atoms): 22 to 28 s each on 16 vCPUs (AMD EPYC, Intel Xeon).", "melt, quench and vibrations of the glass with PET-MAD, 6 runs (111 atoms): 838 to 2,584 s each on 4 vCPUs (AMD EPYC, Intel Xeon).", "r²SCAN relaxation of the glass in our DFT code, 6 runs (111 atoms): 96 to 337 s each on 16 vCPUs (AMD EPYC).", "levels of the glass in our DFT code, once with HSE06 and twice with dielectric-dependent PBE0, 6 runs (111 atoms): 281 to 1,157 s each on 16 vCPUs (AMD EPYC, Intel Xeon).", "melt and quench of the film with PET-MAD, 16 runs (132 atoms): 1,699 to 2,839 s each on 4 vCPUs (AMD EPYC).", "relaxation of the sheet on the film with PET-MAD and D3, 16 runs (168 atoms): 513 to 795 s each on 4 vCPUs (AMD EPYC).", "r²SCAN+rVV10 relaxation of the stack in our DFT code, 16 runs (168 atoms): 69 to 155 s each on 16 vCPUs (AMD EPYC, Intel Xeon)."]}